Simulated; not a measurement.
{"material": "amorphous Ga₀.₉Y₀.₁O₁.₅ on 4H-SiC", "family": "amorphous insulators on GaN and silicon carbide", "design": {"channel": "4H-SiC", "host": "Ga", "guest": "Y", "share": 0.1, "nitrogen": 0}, "what": "one cell of amorphous Ga₀.₉Y₀.₁O₁.₅", "formula": "Ga43Y5O72", "method": "Quenched from the melt with the learned potential PET-MAD, which also gave the vibrations, and relaxed with its cell in r²SCAN (our DFT code). The gap with vibrations is from one snapshot, so its difference from the gap at rest is noisy. A gap is at Γ. It passes over one filled level for every 20 anions, and up to as many empty ones that are spread over fewer than ten atoms. The optical permittivity is from r²SCAN in VASP.", "check_against_measurements": {"summary": "Barriers for holes were compared with 18 photoemission values from three groups, mostly of simple oxides on GaN. A change of insulator within one group's values was 0.63 eV off, against 1.03 eV for predicting no change, but among the metal oxides alone it was hardly better than predicting no change. Barriers for electrons failed the same check (1.6 eV off, no better than no change), and oxynitrides, the interface's own dipole and the other properties are unchecked.", "properties": {"barrier for holes": {"bar": "missed, with an error in a change of 0.63 eV, where 0.5 was allowed and predicting no change gives 1.03", "least_change_taken_as_resolved": "0.65 eV"}}, "failed": {"barrier for electrons": "an error in a change of 1.63 eV, against a bar of 0.50 and 1.60 for predicting no change"}}, "caveats": ["The hybrid's gaps of these glasses can miss those of real films by about 2 eV either way. Silica's is 9.9 eV against a measured 8.9 (Afanas'ev and Stesmans, 2000), and MgO's barriers on GaN are 2.3 eV for holes and 0.1 for electrons, against a measured 1.2 and 2.8 (Supardan and colleagues, 2019)."], "caution": "Some of these results are doubtful; see the notes after them.", "quench_ps": 13.8, "partly_crystallised": false, "density_g_cm3": 4.947, "optical_permittivity_zz": 3.428, "gap_ev": {"r2scan": 2.781, "hse06": 3.914, "dielectric_dependent_pbe0": 5.066, "dielectric_dependent_pbe0_with_vibrations": 5.004}, "cations": {"Ga": {"anions_around": 4.465, "median_bond_angstrom": 1.881}, "Y": {"anions_around": 6.4, "median_bond_angstrom": 2.296}}, "largest_force_left_ev_angstrom": 0.063, "structure_from_learned_potential": {"lattice_angstrom": [[11.583, 0.0, 0.0], [0.0, 11.583, 0.0], [0.0, 0.0, 11.583]], "sites_fractional": [["O", 0.3412, 0.1285, 0.6156], ["O", 0.8183, 0.6781, 0.2], ["O", 0.3305, 0.0347, 0.1968], ["O", 0.7063, 0.2145, 0.955], ["O", 0.4138, 0.4908, 0.2278], ["O", 0.8067, 0.7705, 0.4233], ["O", 0.8263, 0.7019, 0.9573], ["Ga", 0.4292, 0.8058, 0.4357], ["Y", 0.0427, 0.1767, 0.8048], ["O", 0.9855, 0.305, 0.4662], ["O", 0.0945, 0.7277, 0.4499], ["O", 0.7714, 0.3567, 0.3648], ["O", 0.1883, 0.3004, 0.763], ["O", 0.464, 0.9708, 0.4163], ["Ga", 0.7072, 0.4712, 0.4554], ["O", 0.2697, 0.8542, 0.4952], ["Ga", 0.6778, 0.7869, 0.5414], ["Ga", 0.0266, 0.0432, 0.4961], ["Y", 0.4714, 0.7828, 0.7559], ["Y", 0.8241, 0.4765, 0.2149], ["O", 0.56, 0.4314, 0.5065], ["Ga", 0.9405, 0.6804, 0.4468], ["Ga", 0.3244, 0.8773, 0.1589], ["Ga", 0.1576, 0.6324, 0.0171], ["Ga", 0.0788, 0.5316, 0.2439], ["Y", 0.0179, 0.2476, 0.1082], ["Ga", 0.311, 0.3914, 0.1396], ["O", 0.0793, 0.1376, 0.6163], ["O", 0.2172, 0.5419, 0.142], ["Ga", 0.6733, 0.3579, 0.0107], ["Ga", 0.2259, 0.1445, 0.2631], ["Ga", 0.9051, 0.7389, 0.0893], ["O", 0.8982, 0.2814, 0.7393], ["O", 0.752, 0.0869, 0.727], ["Ga", 0.33, 0.5982, 0.3115], ["Y", 0.7555, 0.0713, 0.1052], ["Ga", 0.5114, 0.5844, 0.5595], ["O", 0.5649, 0.1607, 0.5397], ["O", 0.0617, 0.3072, 0.9415], ["O", 0.5833, 0.8041, 0.3557], ["Ga", 0.6123, 0.9657, 0.3412], ["O", 0.6659, 0.5631, 0.325], ["Ga", 0.9653, 0.9689, 0.9426], ["O", 0.9181, 0.113, 0.9754], ["O", 0.2063, 0.7729, 0.9702], ["Ga", 0.8224, 0.5515, 0.9058], ["O", 0.8606, 0.1951, 0.2094], ["O", 0.3096, 0.3896, 0.9753], ["O", 0.9208, 0.5639, 0.7847], ["Ga", 0.1827, 0.4937, 0.5245], ["Ga", 0.1774, 0.3956, 0.8898], ["O", 0.5889, 0.6816, 0.1479], ["Ga", 0.0683, 0.5875, 0.73], ["Ga", 0.3924, 0.045, 0.75], ["O", 0.9956, 0.4079, 0.1957], ["O", 0.9328, 0.6768, 0.6068], ["O", 0.812, 0.442, 0.0133], ["O", 0.7545, 0.7802, 0.6957], ["Ga", 0.575, 0.8033, 0.0433], ["O", 0.2126, 0.6116, 0.633], ["O", 0.5913, 0.0758, 0.2207], ["Ga", 0.7452, 0.819, 0.8753], ["Ga", 0.5632, 0.5308, 0.1993], ["O", 0.9534, 0.562, 0.3488], ["O", 0.4329, 0.8639, 0.0526], ["O", 0.7014, 0.5502, 0.8], ["O", 0.5405, 0.3962, 0.9262], ["Ga", 0.0435, 0.9541, 0.2], ["Ga", 0.183, 0.8621, 0.8448], ["O", 0.0941, 0.7841, 0.7249], ["O", 0.8132, 0.4658, 0.5758], ["O", 0.104, 0.9964, 0.8713], ["O", 0.5944, 0.762, 0.8882], ["O", 0.2053, 0.2893, 0.1972], ["Ga", 0.794, 0.5977, 0.6716], ["O", 0.058, 0.4622, 0.6227], ["O", 0.1522, 0.1183, 0.4058], ["Ga", 0.5643, 0.4629, 0.7828], ["O", 0.1691, 0.8542, 0.2028], ["Ga", 0.3117, 0.2787, 0.6734], ["O", 0.0275, 0.6411, 0.11], ["O", 0.8882, 0.8861, 0.832], ["Ga", 0.1775, 0.7596, 0.5862], ["O", 0.3845, 0.1683, 0.846], ["O", 0.5154, 0.7782, 0.5746], ["O", 0.8825, 0.0962, 0.4406], ["Ga", 0.129, 0.2425, 0.5029], ["O", 0.1014, 0.0914, 0.168], ["Ga", 0.452, 0.143, 0.2086], ["O", 0.2469, 0.3439, 0.5316], ["O", 0.6579, 0.3319, 0.7233], ["Ga", 0.1758, 0.8293, 0.3601], ["O", 0.3786, 0.1932, 0.3463], ["Ga", 0.5596, 0.3053, 0.6023], ["O", 0.7037, 0.9037, 0.0171], ["O", 0.4414, 0.3587, 0.6963], ["O", 0.337, 0.7646, 0.2925], ["O", 0.1954, 0.5285, 0.3677], ["O", 0.9467, 0.9192, 0.5608], ["O", 0.6733, 0.6224, 0.5489], ["O", 0.4829, 0.5869, 0.7162], ["Ga", 0.7541, 0.2253, 0.7969], ["Ga", 0.8702, 0.2347, 0.364], ["Ga", 0.9293, 0.3672, 0.6078], ["Ga", 0.8458, 0.9362, 0.4136], ["O", 0.4351, 0.2615, 0.1052], ["Ga", 0.643, 0.0432, 0.6288], ["O", 0.1445, 0.5508, 0.8743], ["O", 0.0172, 0.925, 0.3543], ["Ga", 0.6959, 0.7212, 0.2839], ["O", 0.692, 0.9494, 0.5053], ["O", 0.5282, 0.9717, 0.7151], ["O", 0.3175, 0.9021, 0.7709], ["Ga", 0.9213, 0.8257, 0.6843], ["Ga", 0.4192, 0.1105, 0.4748], ["O", 0.7621, 0.9478, 0.2753], ["O", 0.6441, 0.4048, 0.1566], ["Ga", 0.4263, 0.2802, 0.9457], ["O", 0.4068, 0.6313, 0.45], ["O", 0.9472, 0.8949, 0.0865]]}, "structure_after_r2scan": {"lattice_angstrom": [[12.066, -0.442, -0.066], [-0.442, 11.333, 0.015], [-0.066, 0.015, 11.295]], "sites_fractional": [["O", 0.3343, 0.113, 0.6019], ["O", 0.8195, 0.6872, 0.2034], ["O", 0.3078, 0.0239, 0.1708], ["O", 0.71, 0.2133, 0.9482], ["O", 0.4074, 0.484, 0.207], ["O", 0.7932, 0.7832, 0.4216], ["O", 0.7904, 0.703, 0.9561], ["Ga", 0.4426, 0.7911, 0.4197], ["Y", 0.0431, 0.1851, 0.8067], ["O", 0.0094, 0.3305, 0.4706], ["O", 0.1041, 0.7613, 0.4927], ["O", 0.7839, 0.3659, 0.361], ["O", 0.198, 0.3037, 0.7667], ["O", 0.4653, 0.964, 0.3962], ["Ga", 0.7144, 0.4676, 0.4559], ["O", 0.3065, 0.8406, 0.5026], ["Ga", 0.6806, 0.7853, 0.5403], ["Ga", 0.0215, 0.0518, 0.4952], ["Y", 0.4523, 0.7516, 0.7364], ["Y", 0.828, 0.4894, 0.2119], ["O", 0.5679, 0.4162, 0.4986], ["Ga", 0.9483, 0.7367, 0.4471], ["Ga", 0.2973, 0.8597, 0.1399], ["Ga", 0.1342, 0.6374, 0.041], ["Ga", 0.0776, 0.5222, 0.3], ["Y", 0.0201, 0.2479, 0.1125], ["Ga", 0.3385, 0.3524, 0.1305], ["O", 0.0843, 0.1472, 0.6179], ["O", 0.1853, 0.5723, 0.1797], ["Ga", 0.6737, 0.3522, 0.0129], ["Ga", 0.2223, 0.1338, 0.2563], ["Ga", 0.8879, 0.7431, 0.0749], ["O", 0.9061, 0.2851, 0.7355], ["O", 0.7368, 0.0862, 0.7253], ["Ga", 0.3208, 0.5827, 0.295], ["Y", 0.7501, 0.0765, 0.0952], ["Ga", 0.5234, 0.5719, 0.5403], ["O", 0.555, 0.1502, 0.537], ["O", 0.0722, 0.3199, 0.9476], ["O", 0.58, 0.8036, 0.3319], ["Ga", 0.6084, 0.9684, 0.3258], ["O", 0.6675, 0.561, 0.3238], ["Ga", 0.9696, 0.9728, 0.9491], ["O", 0.9252, 0.1193, 0.9691], ["O", 0.2006, 0.7904, 0.0089], ["Ga", 0.8329, 0.558, 0.9119], ["O", 0.8574, 0.208, 0.1955], ["O", 0.3278, 0.3875, 0.968], ["O", 0.9258, 0.5587, 0.7873], ["Ga", 0.2183, 0.5089, 0.5626], ["Ga", 0.1948, 0.4026, 0.8953], ["O", 0.5926, 0.6723, 0.1381], ["Ga", 0.0713, 0.5999, 0.7674], ["Ga", 0.3847, 0.0274, 0.7358], ["O", 0.9908, 0.3968, 0.239], ["O", 0.9086, 0.711, 0.6111], ["O", 0.8113, 0.4395, 0.0161], ["O", 0.7281, 0.8169, 0.6991], ["Ga", 0.5563, 0.7956, 0.0391], ["O", 0.278, 0.6359, 0.6501], ["O", 0.5822, 0.0726, 0.1997], ["Ga", 0.7179, 0.8182, 0.8709], ["Ga", 0.5613, 0.5224, 0.1996], ["O", 0.9641, 0.6064, 0.3517], ["O", 0.4265, 0.8571, 0.0617], ["O", 0.7166, 0.5544, 0.796], ["O", 0.5512, 0.391, 0.922], ["Ga", 0.0364, 0.9382, 0.2227], ["Ga", 0.1805, 0.8643, 0.8642], ["O", 0.1067, 0.7621, 0.7511], ["O", 0.8323, 0.4658, 0.569], ["O", 0.1044, 0.9968, 0.8745], ["O", 0.5664, 0.7513, 0.8798], ["O", 0.2112, 0.285, 0.1906], ["Ga", 0.8063, 0.5901, 0.6659], ["O", 0.0813, 0.4929, 0.6428], ["O", 0.1495, 0.1224, 0.4053], ["Ga", 0.5843, 0.4632, 0.7789], ["O", 0.1569, 0.849, 0.2357], ["Ga", 0.3126, 0.2599, 0.6787], ["O", 0.9834, 0.628, 0.0443], ["O", 0.881, 0.8849, 0.8458], ["Ga", 0.2092, 0.7755, 0.6211], ["O", 0.365, 0.1467, 0.8395], ["O", 0.5265, 0.759, 0.5606], ["O", 0.8984, 0.1181, 0.4242], ["Ga", 0.1378, 0.2541, 0.5014], ["O", 0.086, 0.0837, 0.1775], ["Ga", 0.4422, 0.1136, 0.189], ["O", 0.2601, 0.3521, 0.5444], ["O", 0.6669, 0.3342, 0.7155], ["Ga", 0.2075, 0.8011, 0.3781], ["O", 0.3754, 0.1761, 0.3289], ["Ga", 0.5585, 0.2942, 0.6052], ["O", 0.6849, 0.9037, 0.0093], ["O", 0.45, 0.328, 0.7124], ["O", 0.3308, 0.7529, 0.2842], ["O", 0.2019, 0.5385, 0.4008], ["O", 0.9194, 0.953, 0.5734], ["O", 0.6835, 0.6134, 0.552], ["O", 0.4952, 0.5637, 0.7013], ["Ga", 0.7609, 0.2302, 0.7887], ["Ga", 0.893, 0.2636, 0.3495], ["Ga", 0.9514, 0.387, 0.6121], ["Ga", 0.8289, 0.9602, 0.4107], ["O", 0.4372, 0.2401, 0.0846], ["Ga", 0.6296, 0.0331, 0.6265], ["O", 0.1631, 0.5607, 0.8954], ["O", 0.9784, 0.9077, 0.369], ["Ga", 0.6956, 0.7238, 0.2785], ["O", 0.6828, 0.9572, 0.4944], ["O", 0.5098, 0.955, 0.7032], ["O", 0.2989, 0.881, 0.7581], ["Ga", 0.8841, 0.8519, 0.6893], ["Ga", 0.4167, 0.0969, 0.4632], ["O", 0.754, 0.9652, 0.2661], ["O", 0.6419, 0.4008, 0.1593], ["Ga", 0.4301, 0.2759, 0.9177], ["O", 0.426, 0.6117, 0.4215], ["O", 0.9501, 0.8932, 0.0913]]}, "notes_on_the_results": {"known_limit": "Against 12 measured cases on GaN and SiC, ten of this method's conduction edges were within about 0.8 eV, as often high as low. MgO's was about 3 eV too low, and that of an oxide of Al and Ti 1.5 eV too high. So a change in the barrier for electrons between insulators was no better than predicting none. "}, "run_times": ["r²SCAN and HSE06 on the channel's crystal in our DFT code (8 atoms): 8 s on 16 vCPUs (Intel Xeon).", "melt, quench and vibrations of the glass with PET-MAD, 6 runs (120 atoms): 2,027 to 2,249 s each on 4 vCPUs (AMD EPYC).", "r²SCAN relaxation of the glass in our DFT code, 6 runs (120 atoms): 120 to 262 s each on 16 vCPUs (AMD EPYC).", "levels of the glass in our DFT code, once with HSE06 and twice with dielectric-dependent PBE0, 6 runs (120 atoms): 415 to 576 s each on 16 vCPUs (AMD EPYC, Intel Xeon).", "melt and quench of the insulator on the channel with PET-MAD, 10 runs (290 atoms): 598 to 3,081 s each on 16 vCPUs (AMD EPYC, Intel Xeon).", "r²SCAN relaxation of the stack in our DFT code, 10 runs (386 atoms): 175 to 486 s each on 16 vCPUs (AMD EPYC, Intel Xeon)."]}